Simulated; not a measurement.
{"formula": "SnGeTe2", "space_group": "R3m", "property": "surface energy and band edges", "of": {"face": "(0 1 -1 8)", "terminations": ["Te, with Sn at 0.52 Å beneath it as cut", "Ge, with Te at 0.30 Å beneath it as cut"]}, "method": {"name": "r²SCAN+rVV10 on a slab", "program": "dft"}, "notes": ["The cut breaks 9.4 Ge–Te (2.81 to 3.26 Å) and 1.9 Sn–Te (2.96 Å) bonds per nm², for the two new faces together.", "The slab's two sides differ, so its energy and stress are their means, and any pair of numbers is in the order of the terminations.", "The slab is bare and stoichiometric. A learned potential (PET-OMat) chose its cut.", "The values leave out spin–orbit coupling.", "The remaining notes are on the crystal's structure and ground state.", "With spin–orbit coupling a gap in r²SCAN+rVV10 is usually too narrow, so it needn't be nearer the real one than the gap without."], "caution": "Some of these results are doubtful; see the notes after them.", "structure": {"cell": {"a": 4.184, "c": 24.708}, "sites": [["Sn", "3a", 0, 0, 0], ["Ge", "3a", 0, 0, 0.1752], ["Te", "3a", 0, 0, 0.5974], ["Te", "3a", 0, 0, 0.7841]], "relaxed_in": "r²SCAN+rVV10", "starting_structure": "a calculated one from the Alexandria database", "slab": {"atoms": 40, "thickness_A": 23.5, "surface_cell": {"a": 4.18, "b": 12.7, "gamma": 90.0}}}, "values": {"mean_surface_energy_J_per_m2": null, "ionisation_energy_eV": null, "electron_affinity_eV": null}, "ground_state": {"method": "r²SCAN+rVV10", "program": "dft", "energy_above_hull_meV_per_atom": 63, "magnetic_order": "none"}, "notes_on_the_results": {"notes": ["As cut, the slab seems to have an electric field inside, from a polar cut or from charge that passes between its sides, and it wasn't relaxed. Another termination of this face needn't have one. Such a field tilts a slab's levels, and makes its energy depend on its thickness. So its figures are unreliable, and none is given as a value.", "The remaining notes are on the crystal's structure and ground state.", "Another structure of this formula, one from Alexandria in space group R-3m, lies 27 meV per atom below the crystal.", "In r²SCAN+rVV10, a gap as narrow as this crystal's is often half the real one, or less."], "on_the_method": {"known_error": "None applies, since it gives no value."}}, "run_times": {"this_property": ["The learned potential PET-OMat, first guess at the structure, which DFT may not use (4 atoms): 12 s on 4 vCPUs (AMD EPYC).", "The learned potential PET-OMat, screening and relaxations of candidate slabs, 6 runs (at most 128 atoms): from 32 s (1 face) to 2.8 min (12 faces) on 16 vCPUs, summing to 7.1 min.", "r²SCAN+rVV10 single point, 16 runs: from 13 s (4 atoms, 245 k-points) to 2.0 min (4 atoms, 1,729 k-points) on 4 vCPUs (AMD EPYC), summing to 11 min.", "r²SCAN+rVV10 single point, 33 runs: from 14 s (12 atoms, 169 k-points, cell with vacuum) to 4.5 min (56 atoms, 42 k-points, cell with vacuum) on 16 vCPUs, summing to 50 min.", "r²SCAN+rVV10 relaxation in a fixed cell, 3 runs (cell with vacuum): from 51 s (28 atoms, 18 k-points, 6 steps) to 78 s (28 atoms, 36 k-points, 6 steps) on 16 vCPUs (AMD EPYC), summing to 3.1 min.", "r²SCAN+rVV10 single point with band energies (28 atoms, 78 k-points, bands at 21 k-points, cell with vacuum): 1.7 min on 16 vCPUs (AMD EPYC).", "r²SCAN+rVV10 single point with band energies (4 atoms, 196 k-points, bands at 1 k-point): 8 s on 4 vCPUs (AMD EPYC).", "HSE06 single point with band energies (4 atoms, 196 k-points, bands at 7 k-points): 33 s on 16 vCPUs (AMD EPYC).", "HSE06 single point (20 atoms, 15 k-points, cell with vacuum): 12 min on 16 vCPUs (AMD EPYC).", "Together these used 21 vCPU-hours.", "These runs were for 13 cuts of its faces together."]}}